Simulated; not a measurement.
{"material": "amorphous Si₃N₄ on Ge", "family": "amorphous insulators on silicon, germanium and other cubic channels", "design": {"channel": "Ge", "host": "Si", "guest": null, "share": 0.3, "nitrogen": 1}, "what": "one periodic stack of amorphous Si₃N₄ and Ge(001), with two interfaces", "formula": "Ge88N108Si73", "method": "A stack is periodic, with two abrupt interfaces on Ge(001), and has no native oxide, interlayer, hydrogen or fixed charge. The insulator has just enough extra anions to take the electrons of the faces' cut bonds. The insulator was melted and quenched between the faces by the learned potential PET-MAD, with every mass set to 25 u, under restraints that keep the channel whole, its back bonds free of anions, the anions apart and the film unpolarised. Then r²SCAN relaxed it for up to about eight steps at one k-point, with the channel's inner planes held, and lined up the two sides by the potentials at their atoms. The insulator's edges are medians over 4 cells of the glass alone, which PET-MAD quenched and r²SCAN relaxed. They are from PBE0 with 1/ε∞ of exact exchange, in one snapshot of PET-MAD's zero-point and 300 K vibrations. The channel's edges are HSE06's at r²SCAN's lattice, with the valence edge raised as spin–orbit coupling raises r²SCAN's. The code is our DFT code, but for the channel's lattice and spin–orbit shift and the glass's ε∞, which are VASP's.", "check_against_measurements": {"summary": "This method failed its check, against internal photoemission from one group on 12 channels and photoemission from seven groups on silicon. Between channels, a change in the insulator's conduction edge over the channel's valence edge was 0.68 eV off (root mean square), where 0.5 was allowed and predicting no change gives 0.70. A change of insulator was 0.69 eV off for electrons, against 0.64, and 0.87 for holes, against 0.92. Without silica, both were about twice as far off as predicting no change. Against internal photoemission, the conduction edges of insulators other than silica lay 0.5 eV too low on silicon, on average, and 0.5 eV too high on germanium. Barriers for holes were 0.7 eV too high on average, and Al₂O₃'s and HfO₂'s on silicon 0.9 to 2.3 eV too high. Nine of the alloy channels weren't compared, SiGe among them. The channel's gap, which the barrier for electrons subtracts, is unchecked, as are the density, the permittivity and the bonds.", "properties": {}}, "caveats": ["The potential feels no long-range field, and it sets where the ions near the interface end up, and so the interface's dipole. Melting eight pairs again in r²SCAN moved their mean barriers by up to 0.7 eV, and the standard errors leave that out.", "A stack has a gap if r²SCAN gives it over 0.3 eV at its one k-point. The others are averaged in, and the mean is unsound if they are the majority.", "By our own rule, a cell is partly crystallised if its cations' strongest Bragg peak is over half a perfect crystal's. Glassy ones have 0.15 to 0.4 of it, and some lie between.", "The hybrid's gaps of these glasses can miss those of real films by about 2 eV either way. Silica's is 9.9 eV against a measured 8.9 (Afanas'ev and Stesmans, 2000)."], "this_stack": {"electron_barrier_ev": null, "hole_barrier_ev": null, "r2scan_gap_at_one_k_point_ev": 0.079}, "mean_of_all_stacks": {"electron_barrier_ev": null, "hole_barrier_ev": null, "percent_with_a_gap": 10.0}, "partly_crystallised": false, "strongest_bragg_peak_of_the_cations": 0.155, "mean_atom_of_the_channel_faces": {"bonds_to_insulator_anions": 1.75, "bonds_to_insulator_cations": 0.188, "bonds_along_the_face": 0.125, "share_with_under_four_bonds": 0.062}, "largest_force_left_ev_angstrom": 0.172, "quench_ps": 13.8, "structure_from_learned_potential": {"lattice_angstrom": [[11.361, 0.0, 0.0], [0.0, 11.361, 0.0], [0.0, 0.0, 33.19]], "sites_fractional": [["Ge", 0.9214, 0.936, 0.4329], ["Ge", 0.311, 0.2911, 0.4455], ["Ge", 0.0143, 0.4897, 0.4255], ["Ge", 0.2927, 0.7857, 0.4385], ["Ge", 0.5052, 0.9979, 0.4136], ["Ge", 0.7287, 0.2153, 0.4264], ["Ge", 0.527, 0.4778, 0.4447], ["Ge", 0.7665, 0.7775, 0.4248], ["Ge", 0.1488, 0.3601, 0.3898], ["Ge", 0.3682, 0.1431, 0.3874], ["Ge", 0.1244, 0.8805, 0.3961], ["Ge", 0.3937, 0.6234, 0.3955], ["Ge", 0.6302, 0.3775, 0.3883], ["Ge", 0.8815, 0.1134, 0.3862], ["Ge", 0.6288, 0.8653, 0.3758], ["Ge", 0.8785, 0.6225, 0.3888], ["Ge", 0.0059, 0.2493, 0.3449], ["Ge", 0.2452, 0.0046, 0.3464], ["Ge", 0.0071, 0.7517, 0.3461], ["Ge", 0.2562, 0.5062, 0.3469], ["Ge", 0.5014, 0.2547, 0.3435], ["Ge", 0.754, 0.0028, 0.3399], ["Ge", 0.4935, 0.7391, 0.3419], ["Ge", 0.7542, 0.5006, 0.344], ["Ge", 0.125, 0.125, 0.2995], ["Ge", 0.375, 0.375, 0.2995], ["Ge", 0.125, 0.625, 0.2995], ["Ge", 0.375, 0.875, 0.2995], ["Ge", 0.625, 0.125, 0.2995], ["Ge", 0.875, 0.375, 0.2995], ["Ge", 0.625, 0.625, 0.2995], ["Ge", 0.875, 0.875, 0.2995], ["Ge", 0.0, 0.0, 0.2567], ["Ge", 0.25, 0.25, 0.2567], ["Ge", 0.0, 0.5, 0.2567], ["Ge", 0.25, 0.75, 0.2567], ["Ge", 0.5, 0.0, 0.2567], ["Ge", 0.75, 0.25, 0.2567], ["Ge", 0.5, 0.5, 0.2567], ["Ge", 0.75, 0.75, 0.2567], ["Ge", 0.125, 0.375, 0.2139], ["Ge", 0.375, 0.125, 0.2139], ["Ge", 0.125, 0.875, 0.2139], ["Ge", 0.375, 0.625, 0.2139], ["Ge", 0.625, 0.375, 0.2139], ["Ge", 0.875, 0.125, 0.2139], ["Ge", 0.625, 0.875, 0.2139], ["Ge", 0.875, 0.625, 0.2139], ["Ge", 0.0, 0.25, 0.1711], ["Ge", 0.25, 0.0, 0.1711], ["Ge", 0.0, 0.75, 0.1711], ["Ge", 0.25, 0.5, 0.1711], ["Ge", 0.5, 0.25, 0.1711], ["Ge", 0.75, 0.0, 0.1711], ["Ge", 0.5, 0.75, 0.1711], ["Ge", 0.75, 0.5, 0.1711], ["Ge", 0.125, 0.125, 0.1284], ["Ge", 0.375, 0.375, 0.1284], ["Ge", 0.125, 0.625, 0.1284], ["Ge", 0.375, 0.875, 0.1284], ["Ge", 0.625, 0.125, 0.1284], ["Ge", 0.875, 0.375, 0.1284], ["Ge", 0.625, 0.625, 0.1284], ["Ge", 0.875, 0.875, 0.1284], ["Ge", 0.0027, 0.9916, 0.0836], ["Ge", 0.2503, 0.2478, 0.0843], ["Ge", 0.0102, 0.4863, 0.0864], ["Ge", 0.2535, 0.7434, 0.0821], ["Ge", 0.5036, 0.9993, 0.0842], ["Ge", 0.7493, 0.2582, 0.0886], ["Ge", 0.4861, 0.5145, 0.0875], ["Ge", 0.7602, 0.7499, 0.0849], ["Ge", 0.1209, 0.361, 0.038], ["Ge", 0.3769, 0.1242, 0.0422], ["Ge", 0.1214, 0.8561, 0.0382], ["Ge", 0.3744, 0.6196, 0.0334], ["Ge", 0.6243, 0.3966, 0.0532], ["Ge", 0.8855, 0.1438, 0.0469], ["Ge", 0.6385, 0.8775, 0.0405], ["Ge", 0.8957, 0.6198, 0.0472], ["Ge", 0.0228, 0.2071, 0.9925], ["Ge", 0.243, 0.9956, 0.0005], ["Ge", 0.0136, 0.7044, 0.9934], ["Ge", 0.2193, 0.4965, 0.9918], ["Ge", 0.5016, 0.2773, 0.0127], ["Ge", 0.7252, 0.0911, 0.0057], ["Ge", 0.5316, 0.7459, 0.9978], ["Ge", 0.741, 0.529, 0.011], ["Si", 0.0716, 0.8764, 0.7813], ["N", 0.7159, 0.8306, 0.916], ["Si", 0.3563, 0.2511, 0.8268], ["N", 0.0666, 0.319, 0.5453], ["N", 0.0966, 0.7291, 0.8921], ["Si", 0.6388, 0.6012, 0.8625], ["N", 0.0658, 0.5837, 0.5449], ["N", 0.7185, 0.7756, 0.479], ["N", 0.6435, 0.4548, 0.8435], ["Si", 0.2182, 0.4767, 0.7456], ["N", 0.6549, 0.7443, 0.843], ["N", 0.5137, 0.2917, 0.6194], ["N", 0.7144, 0.6473, 0.5424], ["Si", 0.9783, 0.0526, 0.6498], ["Si", 0.8588, 0.5258, 0.7103], ["N", 0.468, 0.8665, 0.6077], ["Si", 0.4379, 0.9963, 0.8465], ["Si", 0.315, 0.8329, 0.6095], ["N", 0.4922, 0.6304, 0.8711], ["N", 0.2554, 0.7367, 0.5725], ["Si", 0.8465, 0.8343, 0.5069], ["N", 0.3129, 0.1265, 0.7207], ["N", 0.4598, 0.3133, 0.7954], ["N", 0.8821, 0.9576, 0.6253], ["Si", 0.6906, 0.0698, 0.8561], ["Si", 0.9785, 0.8082, 0.9111], ["Si", 0.3184, 0.7697, 0.5262], ["Si", 0.5738, 0.4236, 0.7974], ["Si", 0.0501, 0.6713, 0.6579], ["Si", 0.4952, 0.7495, 0.6383], ["N", 0.8975, 0.7723, 0.8694], ["Si", 0.3816, 0.8545, 0.9271], ["N", 0.7149, 0.5777, 0.7005], ["Si", 0.2381, 0.5028, 0.6548], ["N", 0.5594, 0.5568, 0.7746], ["N", 0.7782, 0.7027, 0.6218], ["N", 0.9769, 0.5561, 0.8353], ["Si", 0.1207, 0.9018, 0.7091], ["Si", 0.8175, 0.2356, 0.7028], ["N", 0.8363, 0.8739, 0.5581], ["Si", 0.7616, 0.8318, 0.865], ["N", 0.9558, 0.2505, 0.9416], ["N", 0.2671, 0.9469, 0.9447], ["N", 0.0358, 0.7353, 0.7983], ["N", 0.652, 0.2404, 0.5493], ["Si", 0.0721, 0.6619, 0.4982], ["N", 0.7098, 0.5853, 0.9083], ["N", 0.4354, 0.2234, 0.9341], ["Si", 0.4936, 0.7628, 0.8461], ["N", 0.2395, 0.5566, 0.7015], ["Si", 0.7792, 0.2542, 0.7903], ["N", 0.5904, 0.7859, 0.6762], ["N", 0.6731, 0.6609, 0.9832], ["Si", 0.71, 0.0488, 0.4782], ["Si", 0.7209, 0.498, 0.5271], ["N", 0.64, 0.0738, 0.4333], ["N", 0.2319, 0.3318, 0.7268], ["N", 0.0574, 0.1367, 0.616], ["Si", 0.9778, 0.5921, 0.7832], ["N", 0.1057, 0.0719, 0.9809], ["Si", 0.6453, 0.4684, 0.9339], ["N", 0.6593, 0.0367, 0.5915], ["N", 0.5493, 0.1161, 0.7484], ["N", 0.9061, 0.3413, 0.8044], ["N", 0.8411, 0.9705, 0.4821], ["Si", 0.5209, 0.0086, 0.6149], ["N", 0.9081, 0.7415, 0.952], ["Si", 0.0042, 0.4456, 0.5254], ["N", 0.7057, 0.2519, 0.6732], ["Si", 0.5357, 0.2628, 0.7506], ["Si", 0.5795, 0.1009, 0.552], ["N", 0.2611, 0.3917, 0.9493], ["N", 0.5036, 0.8673, 0.9581], ["N", 0.6207, 0.5355, 0.4875], ["N", 0.186, 0.1291, 0.5503], ["N", 0.059, 0.981, 0.8197], ["N", 0.0553, 0.1835, 0.761], ["N", 0.645, 0.7669, 0.7551], ["N", 0.0686, 0.4772, 0.7629], ["N", 0.1142, 0.0069, 0.6727], ["N", 0.5892, 0.0107, 0.5098], ["N", 0.3078, 0.5274, 0.7808], ["N", 0.1829, 0.1579, 0.9099], ["N", 0.8892, 0.3675, 0.7181], ["N", 0.2106, 0.2553, 0.4825], ["Si", 0.2177, 0.1996, 0.7508], ["Si", 0.4156, 0.6216, 0.7732], ["N", 0.3972, 0.1307, 0.8604], ["N", 0.8213, 0.1566, 0.7545], ["Si", 0.7989, 0.2495, 0.5278], ["N", 0.8106, 0.9776, 0.8553], ["N", 0.3467, 0.7395, 0.6507], ["N", 0.4763, 0.2855, 0.7027], ["N", 0.2519, 0.9683, 0.6055], ["N", 0.3202, 0.3306, 0.5636], ["Si", 0.8831, 0.8102, 0.604], ["Si", 0.3242, 0.2742, 0.6881], ["N", 0.8467, 0.4029, 0.5243], ["Si", 0.3014, 0.033, 0.5604], ["N", 0.9724, 0.7675, 0.4929], ["N", 0.3201, 0.3276, 0.8707], ["Si", 0.1407, 0.0254, 0.9315], ["Si", 0.1963, 0.6594, 0.921], ["N", 0.841, 0.5824, 0.7614], ["Si", 0.0125, 0.6948, 0.8482], ["N", 0.0019, 0.1565, 0.8566], ["Si", 0.6351, 0.9312, 0.9413], ["N", 0.9193, 0.1282, 0.6891], ["Si", 0.584, 0.1887, 0.9327], ["N", 0.0183, 0.7459, 0.6119], ["N", 0.0365, 0.5177, 0.478], ["Si", 0.0395, 0.1767, 0.5664], ["Si", 0.6072, 0.3365, 0.5846], ["Si", 0.5391, 0.7967, 0.7232], ["N", 0.7653, 0.4314, 0.9668], ["N", 0.2626, 0.5543, 0.892], ["N", 0.4652, 0.9247, 0.7357], ["Si", 0.3501, 0.8569, 0.7696], ["N", 0.3436, 0.9226, 0.5276], ["N", 0.4325, 0.8765, 0.8779], ["Si", 0.6913, 0.6288, 0.7511], ["Si", 0.1918, 0.0794, 0.6347], ["Si", 0.3284, 0.1984, 0.8981], ["N", 0.7217, 0.21, 0.8389], ["N", 0.2928, 0.1891, 0.6436], ["N", 0.4238, 0.9016, 0.4506], ["Si", 0.9469, 0.0844, 0.7371], ["Si", 0.6817, 0.6165, 0.5911], ["N", 0.4905, 0.4828, 0.9372], ["N", 0.1463, 0.5803, 0.6279], ["Si", 0.1215, 0.6595, 0.5848], ["Si", 0.0535, 0.2349, 0.897], ["N", 0.5143, 0.075, 0.663], ["N", 0.6157, 0.1854, 0.9836], ["Si", 0.4084, 0.3613, 0.9551], ["N", 0.3377, 0.7111, 0.9335], ["N", 0.0819, 0.374, 0.8797], ["N", 0.3254, 0.3935, 0.6493], ["N", 0.0186, 0.958, 0.908], ["N", 0.1286, 0.6126, 0.9666], ["N", 0.205, 0.883, 0.7552], ["N", 0.957, 0.5967, 0.6843], ["Si", 0.9633, 0.0081, 0.8601], ["Si", 0.835, 0.3407, 0.932], ["Si", 0.6179, 0.6854, 0.5033], ["N", 0.3829, 0.9787, 0.8002], ["Si", 0.4497, 0.0655, 0.7105], ["N", 0.3925, 0.7199, 0.7311], ["Si", 0.717, 0.3386, 0.865], ["N", 0.7639, 0.1938, 0.4815], ["Si", 0.5212, 0.0054, 0.7796], ["Si", 0.4036, 0.5901, 0.908], ["N", 0.8816, 0.1461, 0.5587], ["Si", 0.092, 0.1335, 0.8126], ["N", 0.6738, 0.4637, 0.5771], ["Si", 0.4735, 0.9072, 0.5], ["N", 0.6635, 0.3329, 0.7689], ["N", 0.6689, 0.3125, 0.9147], ["Si", 0.9831, 0.3512, 0.7584], ["N", 0.852, 0.3821, 0.883], ["Si", 0.28, 0.7008, 0.6952], ["Si", 0.3556, 0.2956, 0.6098], ["N", 0.9965, 0.9392, 0.7404], ["Si", 0.6839, 0.6719, 0.662], ["N", 0.707, 0.9441, 0.989], ["N", 0.6351, 0.0626, 0.91], ["Si", 0.7563, 0.7028, 0.9404], ["N", 0.5844, 0.0032, 0.8276], ["N", 0.4296, 0.3749, 0.4651], ["N", 0.2263, 0.719, 0.4881], ["N", 0.4441, 0.0877, 0.5753], ["Si", 0.8099, 0.013, 0.582], ["Si", 0.2217, 0.4148, 0.8933], ["N", 0.5712, 0.6263, 0.6255], ["Si", 0.2178, 0.2735, 0.5329], ["N", 0.4826, 0.7554, 0.5139], ["Si", 0.567, 0.2298, 0.664], ["Si", 0.9595, 0.4147, 0.8483], ["N", 0.2292, 0.1986, 0.8038], ["N", 0.1401, 0.7642, 0.6895], ["N", 0.4103, 0.7506, 0.8038]]}, "structure_after_r2scan": {"lattice_angstrom": [[11.361, 0.0, 0.0], [0.0, 11.361, 0.0], [0.0, 0.0, 33.19]], "sites_fractional": [["Ge", 0.9147, 0.9337, 0.4307], ["Ge", 0.3049, 0.2865, 0.4421], ["Ge", 0.0073, 0.4852, 0.4233], ["Ge", 0.285, 0.7846, 0.437], ["Ge", 0.4995, 0.9937, 0.4118], ["Ge", 0.7191, 0.2127, 0.4241], ["Ge", 0.5192, 0.4757, 0.4418], ["Ge", 0.7611, 0.7757, 0.4228], ["Ge", 0.1438, 0.3576, 0.3869], ["Ge", 0.3641, 0.1382, 0.3852], ["Ge", 0.1187, 0.88, 0.3962], ["Ge", 0.3878, 0.6236, 0.3957], ["Ge", 0.626, 0.3777, 0.3866], ["Ge", 0.877, 0.1139, 0.3862], ["Ge", 0.6252, 0.8625, 0.3737], ["Ge", 0.8756, 0.6232, 0.3865], ["Ge", 0.0018, 0.2452, 0.3438], ["Ge", 0.2408, 0.0004, 0.3455], ["Ge", 0.0064, 0.7526, 0.3452], ["Ge", 0.2551, 0.5054, 0.3459], ["Ge", 0.4993, 0.2529, 0.3429], ["Ge", 0.7527, 0.0022, 0.3398], ["Ge", 0.489, 0.7356, 0.341], ["Ge", 0.7527, 0.4987, 0.3428], ["Ge", 0.125, 0.125, 0.2995], ["Ge", 0.375, 0.375, 0.2995], ["Ge", 0.125, 0.625, 0.2995], ["Ge", 0.375, 0.875, 0.2995], ["Ge", 0.625, 0.125, 0.2995], ["Ge", 0.875, 0.375, 0.2995], ["Ge", 0.625, 0.625, 0.2995], ["Ge", 0.875, 0.875, 0.2995], ["Ge", 0.0, 0.0, 0.2567], ["Ge", 0.25, 0.25, 0.2567], ["Ge", 0.0, 0.5, 0.2567], ["Ge", 0.25, 0.75, 0.2567], ["Ge", 0.5, 0.0, 0.2567], ["Ge", 0.75, 0.25, 0.2567], ["Ge", 0.5, 0.5, 0.2567], ["Ge", 0.75, 0.75, 0.2567], ["Ge", 0.125, 0.375, 0.2139], ["Ge", 0.375, 0.125, 0.2139], ["Ge", 0.125, 0.875, 0.2139], ["Ge", 0.375, 0.625, 0.2139], ["Ge", 0.625, 0.375, 0.2139], ["Ge", 0.875, 0.125, 0.2139], ["Ge", 0.625, 0.875, 0.2139], ["Ge", 0.875, 0.625, 0.2139], ["Ge", 0.0, 0.25, 0.1711], ["Ge", 0.25, 0.0, 0.1711], ["Ge", 0.0, 0.75, 0.1711], ["Ge", 0.25, 0.5, 0.1711], ["Ge", 0.5, 0.25, 0.1711], ["Ge", 0.75, 0.0, 0.1711], ["Ge", 0.5, 0.75, 0.1711], ["Ge", 0.75, 0.5, 0.1711], ["Ge", 0.125, 0.125, 0.1284], ["Ge", 0.375, 0.375, 0.1284], ["Ge", 0.125, 0.625, 0.1284], ["Ge", 0.375, 0.875, 0.1284], ["Ge", 0.625, 0.125, 0.1284], ["Ge", 0.875, 0.375, 0.1284], ["Ge", 0.625, 0.625, 0.1284], ["Ge", 0.875, 0.875, 0.1284], ["Ge", 0.0002, 0.9929, 0.083], ["Ge", 0.2468, 0.2487, 0.084], ["Ge", 0.0059, 0.4889, 0.0859], ["Ge", 0.2491, 0.7449, 0.0816], ["Ge", 0.5015, 0.0013, 0.0835], ["Ge", 0.7475, 0.2607, 0.0883], ["Ge", 0.4853, 0.5141, 0.0869], ["Ge", 0.7563, 0.7538, 0.0839], ["Ge", 0.1143, 0.36, 0.0372], ["Ge", 0.3704, 0.1232, 0.0414], ["Ge", 0.1141, 0.8554, 0.0367], ["Ge", 0.367, 0.6179, 0.0325], ["Ge", 0.619, 0.3933, 0.0512], ["Ge", 0.8762, 0.1412, 0.0458], ["Ge", 0.6301, 0.8769, 0.0384], ["Ge", 0.8872, 0.6195, 0.0459], ["Ge", 0.0112, 0.2064, 0.9902], ["Ge", 0.2327, 0.9973, 0.9985], ["Ge", 0.0014, 0.7026, 0.991], ["Ge", 0.2076, 0.4963, 0.9896], ["Ge", 0.4916, 0.2761, 0.011], ["Ge", 0.711, 0.0894, 0.0054], ["Ge", 0.5226, 0.7448, 0.9956], ["Ge", 0.7328, 0.5277, 0.0088], ["Si", 0.0564, 0.8754, 0.7788], ["N", 0.7044, 0.8298, 0.9136], ["Si", 0.3416, 0.25, 0.8243], ["N", 0.0551, 0.314, 0.5418], ["N", 0.0833, 0.7273, 0.8896], ["Si", 0.6243, 0.5999, 0.8602], ["N", 0.0554, 0.5811, 0.5418], ["N", 0.7088, 0.7718, 0.4758], ["N", 0.63, 0.454, 0.8408], ["Si", 0.204, 0.4742, 0.7432], ["N", 0.6402, 0.7435, 0.8409], ["N", 0.5, 0.2871, 0.6163], ["N", 0.7019, 0.6432, 0.54], ["Si", 0.9654, 0.0497, 0.6473], ["Si", 0.8447, 0.5235, 0.7076], ["N", 0.4549, 0.8625, 0.6046], ["Si", 0.4239, 0.9952, 0.8442], ["Si", 0.3018, 0.8304, 0.607], ["N", 0.4773, 0.6278, 0.8683], ["N", 0.2424, 0.7343, 0.5696], ["Si", 0.8381, 0.8302, 0.5046], ["N", 0.2975, 0.1248, 0.717], ["N", 0.4449, 0.3122, 0.7928], ["N", 0.8703, 0.9536, 0.6225], ["Si", 0.6767, 0.0693, 0.8539], ["Si", 0.9657, 0.8079, 0.9086], ["Si", 0.3086, 0.7654, 0.5242], ["Si", 0.5592, 0.4225, 0.795], ["Si", 0.0374, 0.6681, 0.6554], ["Si", 0.4806, 0.7469, 0.6362], ["N", 0.8851, 0.7719, 0.8666], ["Si", 0.3694, 0.853, 0.925], ["N", 0.7011, 0.576, 0.6979], ["Si", 0.2245, 0.4987, 0.6527], ["N", 0.5449, 0.555, 0.7717], ["N", 0.764, 0.7011, 0.6191], ["N", 0.9631, 0.5544, 0.8327], ["Si", 0.1051, 0.899, 0.7067], ["Si", 0.8031, 0.2347, 0.6993], ["N", 0.8269, 0.8698, 0.5551], ["Si", 0.7482, 0.8309, 0.8625], ["N", 0.9434, 0.249, 0.9391], ["N", 0.2559, 0.9469, 0.9426], ["N", 0.0214, 0.7336, 0.7957], ["N", 0.6416, 0.2382, 0.5466], ["Si", 0.063, 0.659, 0.4957], ["N", 0.6959, 0.5853, 0.9057], ["N", 0.4249, 0.2238, 0.9312], ["Si", 0.4783, 0.7611, 0.8438], ["N", 0.2265, 0.5535, 0.699], ["Si", 0.7647, 0.2534, 0.7876], ["N", 0.575, 0.7835, 0.6738], ["N", 0.6619, 0.6576, 0.9805], ["Si", 0.7012, 0.0457, 0.4759], ["Si", 0.7094, 0.4933, 0.5253], ["N", 0.6348, 0.0696, 0.4297], ["N", 0.2175, 0.33, 0.7237], ["N", 0.0451, 0.13, 0.6123], ["Si", 0.9645, 0.5898, 0.7806], ["N", 0.0956, 0.0728, 0.9784], ["Si", 0.6336, 0.4688, 0.932], ["N", 0.6477, 0.0317, 0.5881], ["N", 0.5346, 0.1143, 0.7459], ["N", 0.892, 0.3401, 0.8018], ["N", 0.8315, 0.9661, 0.4788], ["Si", 0.509, 0.0041, 0.6123], ["N", 0.8963, 0.7395, 0.9493], ["Si", 0.993, 0.4423, 0.5233], ["N", 0.6939, 0.2511, 0.6679], ["Si", 0.521, 0.2612, 0.7482], ["Si", 0.5687, 0.0981, 0.5495], ["N", 0.2499, 0.3909, 0.9472], ["N", 0.4927, 0.8631, 0.9553], ["N", 0.6106, 0.5316, 0.4847], ["N", 0.1735, 0.1245, 0.5452], ["N", 0.0432, 0.9807, 0.8167], ["N", 0.0406, 0.1824, 0.7582], ["N", 0.633, 0.7655, 0.7522], ["N", 0.0541, 0.4755, 0.7597], ["N", 0.1002, 0.0021, 0.6695], ["N", 0.5786, 0.009, 0.5063], ["N", 0.2931, 0.5251, 0.7784], ["N", 0.17, 0.1567, 0.9069], ["N", 0.875, 0.3663, 0.7149], ["N", 0.1991, 0.2629, 0.4784], ["Si", 0.2034, 0.1985, 0.7479], ["Si", 0.4005, 0.6194, 0.7711], ["N", 0.3835, 0.1303, 0.8577], ["N", 0.8063, 0.157, 0.7511], ["Si", 0.7879, 0.2456, 0.5257], ["N", 0.7968, 0.977, 0.8527], ["N", 0.3318, 0.7389, 0.6485], ["N", 0.4629, 0.2825, 0.6999], ["N", 0.2381, 0.965, 0.6018], ["N", 0.3111, 0.3247, 0.5595], ["Si", 0.8702, 0.8066, 0.6021], ["Si", 0.3099, 0.2705, 0.6852], ["N", 0.8358, 0.4, 0.5213], ["Si", 0.2901, 0.0293, 0.5574], ["N", 0.9616, 0.7625, 0.4879], ["N", 0.3063, 0.3261, 0.8683], ["Si", 0.1289, 0.0253, 0.9294], ["Si", 0.1835, 0.658, 0.9186], ["N", 0.828, 0.5811, 0.7584], ["Si", 0.9994, 0.6932, 0.8457], ["N", 0.9881, 0.1559, 0.854], ["Si", 0.6236, 0.9302, 0.939], ["N", 0.9052, 0.1266, 0.686], ["Si", 0.5731, 0.1878, 0.9308], ["N", 0.0053, 0.7415, 0.6087], ["N", 0.0277, 0.5123, 0.4753], ["Si", 0.0274, 0.1711, 0.5634], ["Si", 0.5995, 0.3315, 0.5837], ["Si", 0.5243, 0.7937, 0.7212], ["N", 0.7557, 0.433, 0.9638], ["N", 0.2492, 0.5526, 0.8899], ["N", 0.4498, 0.9226, 0.7333], ["Si", 0.3358, 0.8553, 0.7673], ["N", 0.3321, 0.9188, 0.5238], ["N", 0.418, 0.875, 0.8755], ["Si", 0.6772, 0.6261, 0.7487], ["Si", 0.1791, 0.0748, 0.632], ["Si", 0.3163, 0.1973, 0.8959], ["N", 0.7075, 0.2096, 0.8365], ["N", 0.2781, 0.1858, 0.6402], ["N", 0.4173, 0.897, 0.4476], ["Si", 0.9318, 0.083, 0.7343], ["Si", 0.6696, 0.6131, 0.5891], ["N", 0.4787, 0.4811, 0.9344], ["N", 0.1343, 0.577, 0.6253], ["Si", 0.1099, 0.657, 0.5826], ["Si", 0.0403, 0.2337, 0.8946], ["N", 0.5011, 0.0717, 0.6602], ["N", 0.6054, 0.1855, 0.9814], ["Si", 0.3973, 0.3602, 0.9532], ["N", 0.3246, 0.7102, 0.9307], ["N", 0.0692, 0.3724, 0.8771], ["N", 0.3109, 0.3898, 0.6459], ["N", 0.0072, 0.9573, 0.9054], ["N", 0.1158, 0.6107, 0.964], ["N", 0.19, 0.881, 0.7525], ["N", 0.9417, 0.5928, 0.6804], ["Si", 0.9495, 0.0075, 0.8577], ["Si", 0.8229, 0.3399, 0.9296], ["Si", 0.6084, 0.6818, 0.5008], ["N", 0.3685, 0.9766, 0.798], ["Si", 0.4357, 0.0635, 0.7079], ["N", 0.3791, 0.7173, 0.7286], ["Si", 0.7033, 0.3381, 0.8627], ["N", 0.7553, 0.1908, 0.4788], ["Si", 0.5063, 0.0038, 0.7774], ["Si", 0.3908, 0.5885, 0.906], ["N", 0.8703, 0.1404, 0.5551], ["Si", 0.0775, 0.1328, 0.81], ["N", 0.6628, 0.4602, 0.575], ["Si", 0.4643, 0.9035, 0.498], ["N", 0.6489, 0.3312, 0.7663], ["N", 0.6568, 0.3123, 0.9127], ["Si", 0.968, 0.3499, 0.7557], ["N", 0.8388, 0.3804, 0.8805], ["Si", 0.2657, 0.6982, 0.693], ["Si", 0.3425, 0.2923, 0.6069], ["N", 0.9816, 0.9377, 0.7376], ["Si", 0.6689, 0.6701, 0.6597], ["N", 0.6944, 0.9439, 0.9866], ["N", 0.6222, 0.0616, 0.9075], ["Si", 0.7449, 0.7013, 0.9379], ["N", 0.5704, 0.0028, 0.8252], ["N", 0.4419, 0.3474, 0.4551], ["N", 0.2172, 0.7148, 0.4852], ["N", 0.4333, 0.0817, 0.5718], ["Si", 0.7988, 0.0087, 0.5796], ["Si", 0.2087, 0.4132, 0.8914], ["N", 0.5571, 0.6248, 0.6223], ["Si", 0.2051, 0.27, 0.53], ["N", 0.4723, 0.7513, 0.5102], ["Si", 0.5535, 0.2265, 0.6614], ["Si", 0.9461, 0.4128, 0.8459], ["N", 0.2151, 0.1969, 0.8009], ["N", 0.1255, 0.7614, 0.687], ["N", 0.3961, 0.7488, 0.8013]]}, "definitions": "The barrier for holes is the channel's valence edge less the insulator's, and that for electrons is the insulator's conduction edge less the channel's. By our own rule, the glass's valence edge passes over one filled level for every 20 anions, which in oxides usually puts it 0.2 to 0.7 eV under the highest, and with nitrogen can put it further. Its conduction edge passes over up to as many empty levels that are spread over fewer than ten atoms.", "notes_on_the_results": {"why_null": "Most of this design's stacks have no gap, so charge can cross their interfaces and pin the line-up. The mean barriers are left null, as are those of each stack with no gap."}, "run_times": ["r²SCAN and HSE06 on the channel's crystal in our DFT code (8 atoms): 44 s on 16 vCPUs (Intel Xeon).", "melt, quench and vibrations of the glass with PET-MAD, 6 runs (133 atoms): 1,193 to 2,616 s each on 4 vCPUs (AMD EPYC, Intel Xeon).", "r²SCAN relaxation of the glass in our DFT code, 4 runs (133 atoms): 79 to 290 s each on 16 vCPUs (AMD EPYC, Intel Xeon).", "levels of the glass in our DFT code, once with HSE06 and twice with dielectric-dependent PBE0, 4 runs (133 atoms): 159 to 554 s each on 16 vCPUs (AMD EPYC).", "r²SCAN relaxation of the glass in our DFT code, with no result, 2 runs: 426 to 489 s each on 16 vCPUs (AMD EPYC, Intel Xeon).", "melt and quench of the insulator on the channel with PET-MAD, 10 runs (269 atoms): 846 to 1,929 s each on 16 vCPUs (AMD EPYC, Intel Xeon).", "r²SCAN relaxation of the stack in our DFT code, 10 runs (269 atoms): 257 to 773 s each on 16 vCPUs (AMD EPYC, Intel Xeon)."]}